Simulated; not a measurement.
{"formula": "Rh6AuIn5", "space_group": "Cmmm", "property": "Mössbauer parameters", "of": {"nucleus": "197Au"}, "method": {"name": "r²SCAN", "program": "dft", "known_error": "Those of linear gold(I) were 11 to 38% too small, and those of square-planar gold(III) up to 1.9 mm/s off, most of all where the measured one is near zero."}, "notes": ["Spin–orbit coupling is left out, which can move the gradients at and beside Au and In. In our tests it moved some heavy elements' by next to nothing, and Bi's in Bi₂Se₃ by over half."], "caution": "Some of these results are doubtful; see the notes after them.", "structure": {"cell": {"a": 4.513, "b": 13.546, "c": 6.394}, "sites": [["Rh", "4k", 0, 0, 0.2581], ["Rh", "8n", 0, 0.3304, 0.2498], ["Au", "2b", 0.5, 0, 0], ["In", "2c", 0.5, 0, 0.5], ["In", "4i", 0, 0.1613, 0], ["In", "4j", 0, 0.1669, 0.5]], "relaxed_in": "r²SCAN", "starting_structure": "a calculated one from the Alexandria database"}, "values": {"sites": {"Au": {"isomer_shift_mm_per_s": null, "quadrupole_splitting_mm_per_s": -0.1}}}, "ground_state": {"method": "r²SCAN", "program": "dft", "energy_above_hull_meV_per_atom": 0, "magnetic_order": "none"}, "notes_on_the_results": {"notes": ["The parameters are for atoms at rest. Velocities are for the γ ray of 77.3 keV. The splitting has the sign of eQVzz, for the ground level's tabulated quadrupole moment Q of +547 mb (Stone, IAEA, INDC(NDS)-0833, 2021).", "At Au the isomer shift comes out as +0.64 mm/s.", "At Au, a coarser mesh of k-points changes the quadrupole splitting by 0.03 mm/s.", "So its gradient, in 10²¹ V/m², isn't given as a value: Vzz = −0.97 along a and η = 0.15.", "By Löwdin's projections in the DFT code, Au's d orbitals hold 9.67 electrons, and dxy + dx²−y² − (dxz + dyz)/2 − dz² is 0.00, with z along the axis of Vzz. These counts move charge from anions to cations, so they compare only between sites with like neighbours, and to about 0.03 electron. A positive imbalance makes Vzz more positive, but uneven p orbitals, which aren't counted, often outweigh it.", "The isomer shift is against a source in Pt, from the density at the nucleus by a straight line that is fitted to the measured shifts of 12 sites. It misses those by nearly a fifth of their range, so the shift isn't given as a value."]}, "run_times": {"this_property": ["r²SCAN single point with electric field gradients (12 atoms, 960 k-points): 79 s on 4 vCPUs (Intel Xeon).", "r²SCAN single point with electric field gradients on a coarser k-mesh as a check (12 atoms, 480 k-points): 35 s on 4 vCPUs (Intel Xeon).", "r²SCAN single point (12 atoms, 480 k-points): 18 s on 16 vCPUs (AMD EPYC).", "Together these used 12 vCPU-minutes."]}}